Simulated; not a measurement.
{"formula": "Ca2AsPO7", "space_group": "Cm", "property": "relaxed structure and formation energy", "method": {"name": "r²SCAN", "program": "dft", "known_error": "On oxides and halides in our tests, it missed measured formation enthalpies by 0.07 eV per atom and volumes by 1% on average. Its competing phases and elements may have used any of our builds. Put on one zero, their energies agreed within 0.13 meV per atom in nine of ten, but about one magnetic run in fifty ended in another state."}, "notes": ["A learned potential took the relaxation's first steps, and DFT finished it. No distortion of lower symmetry was looked for, except any that an order of spins or orbitals brings, so the crystal may be unstable against one.", "The hull is built from a list of measured and predicted phases of these elements, in the same method. Most of those were relaxed by a learned potential and then loosely by DFT, which in a few left the potential's cell as it was.", "A label such as O1 counts that element's sites, in the structure's order.", "Our list of phases has no other structure of this formula, so none was compared.", "The gap in r²SCAN is typically 20 to 30% too narrow, by our tests."], "structure": {"cell": {"a": 6.946, "b": 9.217, "c": 4.781, "beta": 100.84}, "sites": [["Ca", "4b", 0, 0.1928, 0], ["As", "2a", 0.2847, 0, 0.5874], ["P", "2a", 0.7253, 0, 0.4142], ["O", "2a", 0.148, 0, 0.2635], ["O", "2a", 0.5294, 0, 0.5433], ["O", "2a", 0.8857, 0, 0.6808], ["O", "4b", 0.2276, 0.363, 0.2344], ["O", "4b", 0.2668, 0.1523, 0.7683]], "relaxed_in": "r²SCAN", "before_relaxation": {"source": "a calculated one from the Open Quantum Materials Database", "space_group": "Cm", "cell": {"a": 6.853, "b": 9.058, "c": 4.771, "beta": 100.14}, "sites": [["Ca", "4b", 0, 0.1967, 0], ["As", "2a", 0.2806, 0, 0.5809], ["P", "2a", 0.7311, 0, 0.4204], ["O", "2a", 0.1582, 0, 0.2437], ["O", "2a", 0.5402, 0, 0.5699], ["O", "2a", 0.9003, 0, 0.6775], ["O", "4b", 0.2304, 0.3607, 0.2364], ["O", "4b", 0.2599, 0.1599, 0.7552]]}}, "values": {"formation_energy_eV_per_atom": -2.621, "energy_above_hull_meV_per_atom": 25, "cohesive_energy_eV_per_atom": 5.38, "band_gap_eV": 4.99, "gap_is_direct": false, "least_direct_gap_eV": 5.22, "density_g_per_cm3": 3.29, "volume_Å3_per_atom": 13.67, "magnetic_order": "none", "dimensions_of_bonding": 3, "is_polar": true, "nearest_neighbours_Å": {"P–O": 1.53, "As–O": 1.66, "Ca–O": 2.28}, "neighbours": {"Ca": "6 O at 2.28 to 2.43 Å", "As": "4 O (1 at 1.66, 2 at 1.67 and 1 at 1.75 Å) [AsO₄ tetrahedron, angles 103 to 115°]", "P": "4 O (3 at 1.53 and 1 at 1.60 Å)", "O1 and O5": "1 As at 1.66 to 1.67 Å and 2 Ca at 2.28 to 2.36 Å", "O2": "1 P at 1.60 Å and 1 As at 1.75 Å (P–O–As 164°)", "O3 and O4": "1 P at 1.53 Å and 2 Ca at 2.36 to 2.43 Å"}, "shortest_distances_of_other_pairs_Å": {"Ca–Ca": 3.55}, "lowest_mixture_of_other_formulas": [{"formula": "Ca3(PO4)2", "space_group": "R3", "share_of_atoms": 0.591, "formation_energy_eV_per_atom": -3.138, "structure_is_from": "the Materials Project"}, {"formula": "CaAs2O6", "space_group": "P-31m", "share_of_atoms": 0.409, "formation_energy_eV_per_atom": -1.935, "structure_is_from": "the Materials Project"}], "energy_above_that_mixture_meV_per_atom": 25}, "notes_on_the_results": {"notes": ["Through its 6 O, Ca shares edges with 3 Ca, and corners with 3 As and 3 P. Through its 4 O, As shares corners with 6 Ca and 1 P. Through its 4 O, P shares corners with 6 Ca and 1 As.", "The formation energy is relative to fcc Ca, black As (not its usual form), black P (measured enthalpies usually start from red P or else from white P, which lies higher) and O₂ molecules.", "No moments survive from a start with parallel spins.", "The band gap is indirect, from the zone-boundary point k = (0, 0, 0.5) to Γ. The least direct gap lies at Γ. Here k is in the reciprocal axes of the conventional cell."]}, "run_times": {"relaxation_and_ground_state": ["The learned potential PET-MAD, first guess at the structure, which DFT may not use (11 atoms): 13 s on 4 vCPUs (AMD EPYC).", "r²SCAN single point, 2 runs (11 atoms): 16 s (75 k-points, spin-polarised) and 29 s (288 k-points) on 4 vCPUs (AMD EPYC).", "r²SCAN relaxation (11 atoms, 75 k-points, 6 steps): 22 s on 4 vCPUs (AMD EPYC).", "r²SCAN single point with band energies (11 atoms, 75 k-points, bands at 146 k-points): 12 s on 16 vCPUs (AMD EPYC).", "r²SCAN single point with band energies (11 atoms, 75 k-points, bands at 20 k-points): 14 s on 4 vCPUs (AMD EPYC).", "Together these used 9.5 vCPU-minutes."]}}